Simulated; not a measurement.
{"formula": "Mg2Co3O8", "space_group": "P-1", "property": "band gap", "method": {"name": "HSE06, without phonons or spin–orbit coupling", "program": "dft", "known_error": "In our tests on 44 magnetic insulators of 3d metals, HSE06 missed the measured gap, mostly an edge of absorption, by 0.7 eV on average, and was usually too wide."}, "notes": ["Whether the gap is direct is judged in the zone of the magnetic cell, which is twice as large as the crystal's primitive cell and folds its bands.", "Excitations within a partly filled d shell can absorb light far below this gap.", "The remaining notes are on the crystal's structure and ground state.", "r²SCAN+U can choose the wrong magnetic order, or give one to a crystal that really has none.", "With a U, an order of the d orbitals can distort a crystal far more than it really does."], "values": {"band_gap_eV": 2.53, "gap_type": "indirect, but nearly direct", "least_direct_gap_eV": 2.55, "sizes_of_the_largest_moments_within_atomic_spheres_μB": {"Co": 0.93, "O": 0.19}}, "structure": {"cell": {"a": 4.752, "b": 5.6, "c": 5.744, "alpha": 61.2, "beta": 72.34, "gamma": 89.64}, "sites": [["Mg", "2i", 0.1602, 0.7207, 0.5518], ["Co", "1a", 0, 0, 0], ["Co", "2i", 0.4954, 0.2587, 0.9977], ["O", "2i", 0.0975, 0.6644, 0.2201], ["O", "2i", 0.1007, 0.1161, 0.2225], ["O", "2i", 0.4147, 0.1, 0.79], ["O", "2i", 0.4356, 0.5967, 0.7877]], "relaxed_in": "r²SCAN+U (U = 2.3 eV on Co)", "starting_structure": "a calculated one from the Materials Project"}, "ground_state": {"method": "r²SCAN+U", "program": "dft", "energy_above_hull_meV_per_atom": 90, "band_gap_eV": 1.52, "magnetic_order": "antiferromagnetic"}, "notes_on_the_results": {"notes": ["The remaining notes are on the crystal's structure and ground state.", "The crystal's relaxation began in space group C2/m with 13 atoms in the primitive cell, and didn't keep that symmetry.", "Another structure of this formula, one from the Materials Project in space group P6_3mc, lies 12 meV per atom below the crystal."]}, "run_times": {"this_property": ["HSE06 single point with band energies (26 atoms, 30 k-points, bands at 10 k-points, spin-polarised): 95 s on 16 vCPUs (AMD EPYC)."]}}